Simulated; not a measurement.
{"formula": "CaP", "space_group": "P-6m2", "property": "dielectric response", "method": {"name": "r²SCAN perturbation theory, at 0 K", "program": "dft", "known_error": "In our tests against measurements, in r²SCAN, electronic permittivities of main-group and closed-shell compounds were typically 4% too high (65 crystals), and static ones under 20 were 4% off (85, mostly measured at room temperature)."}, "notes": ["In our tests on crystals that have gaps under 1.5 eV and no Pb or Bi, the electronic permittivity was up to 40% off.", "The indices and the reflectance, at normal incidence, hold well below the gap and above the vibrations, and the polarisability is by Clausius and Mossotti's relation. A single permittivity is a mean over directions, and the single index and the reflectance follow from the mean electronic permittivity. The principal indices are listed lowest first, and the birefringence is their spread.", "Tensors have x along a and y in the plane of a and b, and a Born tensor is that of the atom at its site's listed position, with a row for each direction of the field. An element's sites are numbered in the structure's order.", "The listed frequencies are harmonic, at Γ and transverse, with each degenerate set given once. Stability away from Γ wasn't calculated.", "The static permittivity is for a cell that keeps its shape, so it leaves out any part from a piezoelectric strain."], "caution": "Some of these results are doubtful; see the notes after them.", "structure": {"cell": {"a": 4.469, "c": 5.609}, "sites": [["Ca", "1a", 0, 0, 0], ["Ca", "1d", "1/3", "2/3", 0.5], ["P", "2i", "2/3", "1/3", 0.2093]], "relaxed_in": "r²SCAN", "starting_structure": "a calculated one from the Alexandria database"}, "values": {"static_permittivity": 12.4, "electronic_permittivity": 7.53, "ionic_permittivity": 4.83, "refractive_index": 2.74, "principal_refractive_indices": [2.438, 2.438, 3.27], "birefringence": 0.832, "reflectance_below_the_gap": 0.217, "electronic_polarisability_Å3_per_formula_unit": 7.93, "static_permittivity_tensor": [[10.1, 0, 0], [0, 10.1, 0], [0, 0, 16.9]], "electronic_permittivity_tensor": [[5.94, 0, 0], [0, 5.94, 0], [0, 0, 10.7]], "born_charges_e": [{"site": "Ca1", "mean": 1.72, "tensor": [[2.01, 0, 0], [0, 2.01, 0], [0, 0, 1.15]]}, {"site": "Ca2", "mean": 2.38, "tensor": [[2.18, 0, 0], [0, 2.18, 0], [0, 0, 2.79]]}, {"site": "P", "mean": -2.05, "tensor": [[-2.09, 0, 0], [0, -2.09, 0], [0, 0, -1.97]]}], "infrared_active_frequencies_cm-1": [176, 198, 238, 291], "permittivity_that_each_adds": [1.2, 2.05, 0.0, 1.57], "other_optical_frequencies_cm-1": [211, 332], "highest_polar_longitudinal_frequency_cm-1": 349}, "ground_state": {"method": "r²SCAN", "program": "dft", "energy_above_hull_meV_per_atom": 42, "magnetic_order": "none"}, "notes_on_the_results": {"notes": ["The k-mesh may be coarse for the vibrations. It wasn't refined further, since a small error in their forces would change the static permittivity by under 4%.", "Of the 4.83 that the ions add to the mean permittivity, 2.05 comes from the vibration at 198 cm⁻¹ (kinetic energy 51% P and 49% Ca), 1.57 from that at 291 cm⁻¹ (55% Ca and 45% P) and 1.20 from that at 176 cm⁻¹ (89% Ca and 11% P). The polar vibrations' mean frequency, weighted by what each adds and taken over inverse squares, is 210 cm⁻¹.", "The lowest optical vibration's kinetic energy is 89% Ca and 11% P, and the highest one's 100% P.", "The remaining notes are on the crystal's structure and ground state.", "The crystal lies 42 meV per atom above another structure of this formula, one from the Materials Project in space group P-62m.", "At its size, the gap in r²SCAN is typically 20 to 40% too narrow, by our tests, and can be under half the real one."]}, "run_times": {"this_property": ["r²SCAN DFPT Γ-point phonons, permittivity and Born charges with their ground state (4 atoms, 180 k-points, 800-point k-mesh for the density and further k-points of its own for the field's response): 69 s on 4 vCPUs (Intel Xeon)."]}}